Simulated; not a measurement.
{"formula": "BaCa2WN4", "space_group": "Pmn2_1", "property": "lattice thermal conductivity", "of": {"temperature_K": 300}, "method": {"name": "harmonic phonons by finite displacements in r²SCAN", "program": "Our DFT code for the forces and phonopy 4.13 for the interpolation, with our own scripts for the force constants and sums", "known_error": "In our tests of r²SCAN, 11 of 136 crystals with a measured structure had an imaginary mode, and in 7 crystals whose lowest mode was at 20i to 73i cm⁻¹, VASP's lay within 9 cm⁻¹ of it."}, "notes": ["Wavevectors q are in the reciprocal axes of the conventional cell.", "The values leave out spin–orbit coupling.", "The remaining notes are on the crystal's structure and ground state.", "The gap in r²SCAN is typically 20 to 30% too narrow, by our tests."], "values": {"conductivity_W_per_m_K": null}, "structure": {"cell": {"a": 7.958, "b": 6.322, "c": 5.859}, "sites": [["Ba", "2a", 0, 0.1558, 0], ["Ca", "4b", 0.2452, 0.3281, 0.4891], ["W", "2a", 0, 0.8058, 0.4744], ["N", "2a", 0, 0.102, 0.5149], ["N", "2a", 0, 0.766, 0.1588], ["N", "4b", 0.195, 0.6808, 0.5943]], "relaxed_in": "r²SCAN", "starting_structure": "a calculated one from the Alexandria database"}, "ground_state": {"method": "r²SCAN", "program": "our DFT code", "energy_above_hull_meV_per_atom": 44, "magnetic_order": "none"}, "notes_on_the_results": {"notes": ["No conductivity was calculated, since the Boltzmann equation needs every phonon to be real.", "There are imaginary modes at 1 of the 8 wavevectors that were calculated. The lowest calculated mode is 27i cm⁻¹ at q = (0, 1/2, 0). It has 56% of its kinetic energy on Ba, 24% on Ca and 19% on N. So the crystal would distort at 0 K, unless zero-point motion prevents it. Heat can make such a structure stable, which harmonic phonons can't show.", "The remaining notes are on the crystal's structure and ground state.", "The crystal lies 44 meV per atom above another structure of this formula, one from the Materials Project in space group Pbca."]}, "run_times": {"this_property": ["Our DFT code, r²SCAN single point, 29 runs (16 atoms, 64 k-points): 16 to 46 s each on 4 vCPUs, summing to 13 min.", "Our DFT code, r²SCAN single point, 90 runs (32 atoms, 32 k-points): 10 to 42 s each on 16 vCPUs, summing to 31 min.", "Our DFT code, r²SCAN DFPT permittivity and Born charges with their ground state (16 atoms, 36 k-points, further k-points of its own for the field's response): 16 s on 16 vCPUs (Intel Xeon).", "phonopy, phonon spectrum and thermal properties from given force constants (16 atoms): 2 s on 4 vCPUs (AMD EPYC).", "phonopy, phonon density of states from given force constants (16 atoms): 1 s on 4 vCPUs (AMD EPYC).", "Together these used 9.3 vCPU-hours."]}}